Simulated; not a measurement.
{"formula": "Gd3Ni7B2", "space_group": "P6_3/mmc", "property": "magnetic moments under pressure", "method": {"name": "r²SCAN, from cells of slightly less and more volume with the shape and atoms relaxed, at 0 K", "program": "dft", "known_error": "In our tests of r²SCAN on three strongly magnetic metals, the net moment's fall with pressure was within 12% of the measured one in two of them, but three times too small in YFe₂, and in 29 crystals whose d ln m/d ln V was 1 or more, another meta-GGA found no magnetic order in half, and typically differed by a factor of two in the rest."}, "notes": ["The remaining notes are on the crystal's structure and ground state.", "r²SCAN can choose the wrong magnetic order in a metal."], "caution": "The crystal's structure or ground state is in some doubt; see the notes after the results.", "values": {"log_moment_slope_with_log_volume": 0.29, "hydrostatic_bulk_modulus_GPa": 143}, "structure": {"cell": {"a": 5.083, "c": 14.214}, "sites": [["Gd", "2c", "1/3", "2/3", 0.25], ["Gd", "4f", "1/3", "2/3", 0.0315], ["Ni", "2a", 0, 0, 0], ["Ni", "12k", 0.1652, 0.3304, 0.6503], ["B", "2b", 0, 0, 0.25], ["B", "2d", "1/3", "2/3", 0.75]], "relaxed_in": "r²SCAN", "starting_structure": "a calculated one from the Materials Project"}, "ground_state": {"method": "r²SCAN", "program": "dft", "energy_above_hull_meV_per_atom": 0, "magnetic_order": "ferrimagnetic", "kind_of_order_is_decided_in_this_method": false}, "notes_on_the_results": {"notes": ["With 2% less and more volume (steps of 0.02 in ln V), and the shape and atoms relaxed, in the same magnetic order, the pressure changes by +2.99 and −2.72 GPa, which is a bulk modulus of 143 GPa. Each 1% of volume changes a by 0.34% and c by 0.32%.", "The integral of the spin density's size, which is 1.89 μB per atom, changes by −0.55% when squeezed and by +0.59% when stretched, so d ln m/d ln V is 0.29. The net moment changes by −0.006 and +0.006 μB per formula unit.", "The remaining notes are on the crystal's structure and ground state.", "The magnetic order is undecided, since the lowest states are too close to rank with confidence."]}, "run_times": {"this_property": ["r²SCAN relaxation in a fixed cell, 5 runs (24 atoms, 400 k-points, spin-polarised): from 44 s (1 step) to 3.0 min (4 steps) on 16 vCPUs, summing to 8.8 min."]}}